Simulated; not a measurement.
{"formula": "Sr2Ni3PdAs4", "space_group": "P-4m2", "property": "orbital make-up of the electronic states", "method": {"name": "r²SCAN, with Löwdin's projections of the states", "program": "our DFT code", "known_error": "In our tests on 61 crystals, our DFT code and VASP agreed within 0.05 eV on a centre and 1 point on a share nine times in ten, but another choice of orbitals often changes a share by 10 to 60% of itself, and typically moves a centre by 0.1 eV, or by 0.3 for an early metal's d and 0.7 for a metal's p."}, "notes": ["Our DFT code projects the states on free atoms' orbitals, made orthogonal by Löwdin's method, and our own script averages over energy, so counts and shares are approximate.", "A shell's centre is the mean energy of the middle 80% of its filled states, over all its element's atoms, and its marks are the means around their 10% and 90% points. Its count includes its share of the bonds, so a formally empty shell has one too.", "Energies are from the Fermi level, and states are counted down to −12 eV, or −17 for As 4s and As 4p. A shell may have gaps between its marks, so its centre is a mean and needn't be a level. Weight in a distant band can pull a mark far out, and the centre too.", "Densities of states are of both spins, and are converged to about 5%, except beside narrow peaks and in dips. Those at the Fermi level are averaged over about 0.1 eV, so beside a steep edge they take in its tail.", "The rest of the states lies in shells that aren't named, such as most elements' outer s, or in no orbital, as between the atoms. Most metals' empty p shells aren't projected on, so their neighbours' counts and shares take in part of that weight.", "The empty d shell of Sr is projected on for the shares, and not for the counts.", "The d shell of Sr is wide enough to take in part of the neighbours' states, so its weight at the Fermi level can be too high."], "structure": {"cell": {"a": 4.286, "c": 9.701}, "sites": [["Sr", "2g", 0, 0.5, 0.2529], ["Ni", "1a", 0, 0, 0], ["Ni", "2g", 0, 0.5, 0.6134], ["Pd", "1b", 0.5, 0.5, 0], ["As", "1c", 0.5, 0.5, 0.5], ["As", "1d", 0, 0, 0.5], ["As", "2g", 0, 0.5, 0.862]], "relaxed_in": "r²SCAN", "starting_structure": "a calculated one from the Alexandria database"}, "values": {"filled_shells": {"Ni 3d": {"electrons_per_atom": 8.9, "centre_eV": -1.87, "lower_mark_eV": -3.6, "upper_mark_eV": -0.7}, "Pd 4d": {"electrons_per_atom": 9.3, "centre_eV": -3.36, "lower_mark_eV": -4.9, "upper_mark_eV": -1.5}, "As 4s": {"electrons_per_atom": 1.7, "centre_eV": -11.39, "lower_mark_eV": -12.6, "upper_mark_eV": -6.4}, "As 4p": {"electrons_per_atom": 4.0, "centre_eV": -3.66, "lower_mark_eV": -5.7, "upper_mark_eV": -0.8}}, "states_at_the_fermi_level_per_eV_per_atom": 0.59, "mean_states_per_eV_per_atom_in_ranges_from_the_fermi_level": {"−1.5 to 0 eV": 0.92, "−0.3 to 0 eV": 0.71, "0 to 0.3 eV": 0.44, "0 to 1.5 eV": 0.36}, "shares_at_the_fermi_level_percent": {"Ni 3d": 40, "As 4p": 31, "Sr 4d": 11, "Pd 4d": 8, "As 4s": 4, "the rest": 5}, "states_at_the_fermi_level_per_eV_per_atom_of_its_element": {"Sr 4d": 0.32, "Ni 3d": 0.79, "Pd 4d": 0.5, "As 4s": 0.053, "As 4p": 0.46}}, "ground_state": {"method": "r²SCAN", "program": "our DFT code", "energy_above_hull_meV_per_atom": 23, "magnetic_order": "none"}, "notes_on_the_results": {"notes": ["Within 1.5 eV of the Fermi level the density of states, per eV and atom and averaged over about 0.1 eV, is highest (1.66) at −1.45 eV. It stays above half of that from −2.38 to −1.02 eV, which reaches beyond those 1.5 eV. Within 1.5 eV of the Fermi level it is lowest (0.18) at the upper end of that range."]}, "run_times": {"this_property": ["Our DFT code, r²SCAN single point with density of states, 2 runs (10 atoms, 256 k-points, 1,575-point k-mesh for the density of states): 31 to 34 s each on 16 vCPUs (AMD EPYC).", "Of these, the runs added for the analysis of the shells (methods run: r²SCAN) used 9.1 vCPU-minutes.", "Of these, the runs added for the analysis of the Fermi level (methods run: r²SCAN) used 8.3 vCPU-minutes.", "A calculation may also rest on runs that weren't added for it."]}}